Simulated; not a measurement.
{"formula": "Ba3AlSb2O9", "space_group": "P-3m1", "property": "electric field gradients and quadrupole couplings", "method": {"name": "r²SCAN", "program": "dft", "known_error": "In our tests on 74 crystals, 83 quadrupole couplings of various elements lay typically 10% from the measured ones, and within 25% four times in five, though small ones can be far off."}, "notes": ["The gradients are for atoms at rest. Vzz is the tensor's principal value of largest size. A coupling is the size of eQVzz/h, for the isotope's tabulated quadrupole moment Q (Stone, IAEA, INDC(NDS)-0833, 2021). A site's number counts its element's sites in the structure's order.", "Spin–orbit coupling is left out, which can move the gradients at and beside Sb. In our tests it moved some heavy elements' by next to nothing, and Bi's in Bi₂Se₃ by over half."], "caution": "Some of these results are doubtful; see the notes after them.", "values": {"sites": {"Ba1": {"Vzz_1e21_V_per_m2": -2.1, "asymmetry": 0.0, "isotope": "137Ba", "quadrupole_coupling_size_MHz": 12.0, "highest_NQR_line_MHz": 6.0}, "Ba2": {"Vzz_1e21_V_per_m2": 1.57, "asymmetry": 0.0, "isotope": "137Ba", "quadrupole_coupling_size_MHz": 8.98, "highest_NQR_line_MHz": 4.49}, "Al": {"Vzz_1e21_V_per_m2": -0.1, "asymmetry": 0.0, "isotope": "27Al", "quadrupole_coupling_size_MHz": 0.344, "highest_NQR_line_MHz": 0.103}, "Sb": {"Vzz_1e21_V_per_m2": -1.29, "asymmetry": 0.0, "Vzz_axis": "along c", "isotope": "121Sb", "quadrupole_coupling_size_MHz": 17.0, "highest_NQR_line_MHz": 5.1}, "O1": {"Vzz_1e21_V_per_m2": 13.5, "asymmetry": 0.01, "isotope": "17O", "quadrupole_coupling_size_MHz": 8.39, "highest_NQR_line_MHz": 2.52}, "O2": {"Vzz_1e21_V_per_m2": 10.6, "asymmetry": 0.0, "isotope": "17O", "quadrupole_coupling_size_MHz": 6.53, "highest_NQR_line_MHz": 1.96}}}, "structure": {"cell": {"a": 5.75, "c": 7.065}, "sites": [["Ba", "1a", 0, 0, 0], ["Ba", "2d", "1/3", "2/3", 0.3349], ["Al", "1b", 0, 0, 0.5], ["Sb", "2d", "1/3", "2/3", 0.8194], ["O", "3e", 0.5, 0, 0], ["O", "6i", 0.1626, 0.8374, 0.6612]], "relaxed_in": "r²SCAN", "starting_structure": "a calculated one from the Alexandria database"}, "ground_state": {"method": "r²SCAN", "program": "dft", "energy_above_hull_meV_per_atom": 55, "magnetic_order": "none"}, "notes_on_the_results": {"notes": ["By Löwdin's projections, Sb's p orbital along the axis of Vzz holds 0.59 electrons, and the two across it 0.58 each on average. These counts move charge from anions to cations, so they compare only between sites with like neighbours, and to about 0.03 electron. In our tests an imbalance of under 0.2 electron followed the gradient poorly.", "At Ba1, Ba2, Al, O1 and O2, a coarser mesh of k-points may change the gradient by up to a quarter, or by 0.04 × 10²¹ V/m² where it is small.", "The remaining notes are on the crystal's structure and ground state.", "By the formula's charges, its Sb has a partly filled s shell, so in the real crystal those ions may split into two valences and open a gap. In our tests BaBiO₃, SrBiO₃ and BiO₂ were metals with one Bi site, but had gaps in lower forms with two."]}, "run_times": {"this_property": ["r²SCAN single point with electric field gradients, 2 runs (15 atoms): 6 s (525 k-points) and 8 s (972 k-points) on 16 vCPUs.", "r²SCAN single point (15 atoms, 525 k-points): 7 s on 16 vCPUs (AMD EPYC).", "Together these used 5.6 vCPU-minutes."]}}